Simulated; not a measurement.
{"formula": "Sr4FeNbO8", "space_group": "Cmmm", "property": "phonon spectrum", "method": {"name": "harmonic phonons by finite displacements in r²SCAN+U", "program": "The DFT code for the forces and phonopy 4.13 for the interpolation, with our own scripts for the force constants and sums", "known_error": "In our tests of r²SCAN on magnetic insulators, mostly with a U, the highest optical frequency at Γ, without any longitudinal shift, was typically 1% from the measured one and at worst 35% (17 crystals), and the entropy, which lacks the spins' part, up to 22% too low (4)."}, "notes": ["The force constants are from frozen waves at 6 distinct wavevectors, on a superlattice that is at least 11 Å across.", "The LO–TO splitting is from Born charges and ε∞ found by perturbation theory with PBEsol+U, on the crystal as relaxed in PBEsol+U, with a U of 3.5 eV on Fe, so the longitudinal modes and the highest frequency are less sure than the rest.", "The sums over the modes are given whether or not the crystal survives to each temperature, and leave out anharmonicity, thermal expansion and the spins' part.", "An instability between the calculated wavevectors could be missed, as could a weak one to a uniform strain.", "The Debye temperature is that of a Debye spectrum with the same mean frequency, and can lie far from the usual one, which rests on the sound waves.", "The dispersion's lines are in the reciprocal axes of the conventional cell, and run from Γ up to the wave that doubles the primitive cell. A point with * is interpolated, which is least sure for the lowest branches, and can make a real mode imaginary. At ζ = 0 the longitudinal modes have their shift for that direction.", "Wavevectors q are in the reciprocal axes of the conventional cell. After ≡ comes the shortest equivalent one.", "The remaining notes are on the crystal's structure and ground state.", "In our tests on oxides, the gap in r²SCAN with a U missed measured ones by 0.5 eV on average, and was about as often too wide as too narrow.", "r²SCAN+U can choose the wrong magnetic order, or give one to a crystal that really has none."], "caution": "Some of these results are doubtful; see the notes after them.", "structure": {"cell": {"a": 5.593, "b": 12.662, "c": 5.589}, "sites": [["Sr", "4i", 0, 0.3525, 0], ["Sr", "4j", 0, 0.1448, 0.5], ["Fe", "2a", 0, 0, 0], ["Nb", "2c", 0.5, 0, 0.5], ["O", "4i", 0, 0.1617, 0], ["O", "4j", 0, 0.34, 0.5], ["O", "8o", 0.2521, 0, 0.2535]], "relaxed_in": "r²SCAN+U (U = 2.5 eV on Fe)", "starting_structure": "a guess, made by putting other elements into another crystal's structure, and relaxing or resizing it with learned potentials"}, "values": {"has_imaginary_modes": null, "highest_frequency_cm-1": 835, "optical_frequencies_at_gamma_cm-1": [8, 77, 77, 88, 97, 106, 109, 130, 136, 136, 137, 166, 194, 196, 197, 203, 203, 214, 230, 249, 249, 253, 253, 260, 275, 322, 382, 388, 390, 397, 427, 449, 466, 488, 579, 601, 611, 611, 835], "frequencies_at_zone_boundary_cm-1": {"q = (1, 0, 0) ≡ (0, 1, 0)": [22, 67, 69, 70, 77, 88, 89, 102, 103, 136, 137, 138, 138, 154, 158, 171, 179, 196, 197, 221, 223, 230, 232, 235, 249, 255, 257, 273, 382, 387, 390, 397, 432, 437, 439, 472, 591, 601, 611, 612, 629, 835], "q = (1, 0, 1/2) ≡ (0, 1, 1/2)": [68, 77, 78, 93, 102, 104, 109, 126, 132, 134, 144, 145, 150, 162, 165, 169, 177, 181, 208, 211, 225, 227, 231, 242, 291, 312, 315, 329, 338, 370, 370, 412, 417, 425, 453, 470, 541, 545, 567, 641, 770, 817], "q = (1/2, 1/2, 0)": [74, 74, 76, 79, 96, 101, 112, 117, 128, 141, 152, 152, 156, 158, 164, 168, 172, 184, 212, 217, 218, 224, 245, 252, 295, 309, 315, 328, 338, 370, 375, 382, 420, 430, 447, 480, 524, 546, 564, 643, 779, 817], "q = (0, 0, 1/2)": [74, 78, 78, 86, 90, 97, 105, 112, 116, 126, 155, 159, 160, 165, 166, 167, 186, 190, 193, 201, 241, 249, 249, 252, 296, 303, 329, 334, 340, 350, 361, 378, 410, 447, 461, 476, 486, 555, 567, 641, 782, 818], "q = (1/2, 1/2, 1/2)": [78, 82, 82, 85, 109, 112, 119, 125, 129, 131, 132, 138, 147, 148, 191, 197, 203, 207, 229, 232, 248, 251, 253, 254, 270, 277, 285, 325, 352, 353, 400, 410, 416, 429, 456, 475, 514, 537, 604, 609, 764, 798]}, "dispersion_cm-1": {"(ζ, 0, 0)": {"ζ = 0": [0, 0, 0, 8, 77, 77, 91, 97, 106, 109, 136, 137, 137, 166, 168, 196, 197, 200, 203, 203, 216, 230, 249, 253, 253, 260, 275, 322, 380, 388, 390, 397, 414, 427, 449, 466, 488, 579, 601, 611, 732, 835], "ζ = 1/2*": [69, 76, 77, 84, 100, 101, 104, 117, 124, 138, 145, 146, 163, 164, 166, 172, 178, 192, 193, 212, 225, 231, 245, 255, 296, 308, 320, 333, 334, 356, 375, 388, 424, 425, 460, 472, 518, 549, 564, 643, 779, 817], "ζ = 1": [22, 67, 69, 70, 77, 88, 89, 102, 103, 136, 137, 138, 138, 154, 158, 171, 179, 196, 197, 221, 223, 230, 232, 235, 249, 255, 257, 273, 382, 387, 390, 397, 432, 437, 439, 472, 591, 601, 611, 612, 629, 835]}, "(0, ζ, 0)": {"ζ = 0": [0, 0, 0, 8, 77, 77, 88, 97, 106, 109, 130, 136, 137, 137, 166, 194, 197, 203, 203, 211, 214, 231, 249, 249, 253, 253, 260, 275, 382, 388, 390, 397, 427, 437, 449, 466, 579, 601, 611, 611, 632, 835], "ζ = 1/2*": [42, 44, 55, 59, 77, 86, 93, 95, 101, 105, 134, 134, 147, 154, 157, 157, 189, 202, 209, 209, 232, 235, 241, 247, 249, 249, 256, 274, 384, 384, 394, 395, 425, 438, 450, 467, 584, 601, 611, 611, 631, 835], "ζ = 1": [22, 67, 69, 70, 77, 88, 89, 102, 103, 136, 137, 138, 138, 154, 158, 171, 179, 196, 197, 221, 223, 230, 232, 235, 249, 255, 257, 273, 382, 387, 390, 397, 432, 437, 439, 472, 591, 601, 611, 612, 629, 835]}, "(0, 0, ζ)": {"ζ = 0": [0, 0, 0, 8, 77, 77, 88, 105, 106, 109, 130, 137, 137, 166, 170, 194, 196, 197, 203, 211, 214, 230, 249, 249, 253, 258, 275, 322, 382, 388, 388, 397, 414, 427, 449, 466, 488, 579, 601, 611, 730, 835], "ζ = 1/4*": [51, 53, 68, 83, 84, 85, 102, 107, 112, 129, 133, 137, 138, 158, 167, 185, 189, 193, 215, 215, 218, 236, 246, 255, 261, 265, 314, 332, 364, 367, 378, 390, 411, 437, 455, 471, 487, 566, 579, 631, 754, 829], "ζ = 1/2": [74, 78, 78, 86, 90, 97, 105, 112, 116, 126, 155, 159, 160, 165, 166, 167, 186, 190, 193, 201, 241, 249, 249, 252, 296, 303, 329, 334, 340, 350, 361, 378, 410, 447, 461, 476, 486, 555, 567, 641, 782, 818]}}, "density_of_states": {"bin_width_cm-1": 50, "percent_of_modes": [1, 12, 17, 13, 13, 8, 5, 8, 6, 5, 3, 3, 3, 0, 1, 2, 2]}, "mean_frequency_cm-1": 285, "mean_frequency_by_element_cm-1": {"Sr": 131, "Fe": 260, "Nb": 266, "O": 368}, "debye_temperature_of_the_mean_frequency_K": 547, "widest_gap_cm-1": 16, "branch_groups": [{"branches": 36, "range_cm-1": [0, 480], "kinetic_energy_percent": {"O": 51, "Sr": 33}}, {"branches": 5, "range_cm-1": [486, 782], "kinetic_energy_percent": {"O": 95}}, {"branches": 1, "range_cm-1": [798, 835], "kinetic_energy_percent": {"O": 99}}], "zero_point_energy_meV_per_atom": 53.1, "vibrational_free_energy_meV_per_atom": {"50 K": 53, "100 K": 50, "200 K": 38, "298 K": 16, "600 K": -88, "1000 K": -284}, "vibrational_entropy_J_per_K_mol_atoms": {"50 K": 2.0, "100 K": 7.2, "200 K": 17.1, "298 K": 24.8, "600 K": 40.5, "1000 K": 52.8}, "isochoric_heat_capacity_J_per_K_mol_atoms": {"50 K": 4.5, "100 K": 10.8, "200 K": 17.7, "298 K": 20.7, "600 K": 23.7, "1000 K": 24.5}, "isochoric_specific_heat_at_298_K_J_per_g_K": 0.463, "mean_on_site_force_constant_N_per_m": {"Sr": 108, "Fe": 255, "Nb": 500, "O": 162}, "rms_displacement_along_one_axis_at_298_K_Å": null, "rms_displacement_along_one_axis_at_0_K_Å": null, "rms_displacement_by_axis_at_298_K_Å": null}, "ground_state": {"method": "r²SCAN+U", "program": "dft", "energy_above_hull_meV_per_atom": 0, "magnetic_order": "antiferromagnetic"}, "notes_on_the_results": {"notes": ["The mode of 8 cm⁻¹ at Γ is within the calculation's noise of zero, and so might be imaginary.", "The optical frequencies at Γ are without the shift of the longitudinal modes, which takes none above the highest.", "The zone's boundary is listed only where a wave doubles the cell. The softest mode there has 68% of its kinetic energy on O and 32% on Sr, and moves the atoms mostly along a. O moves furthest.", "A mode at Γ or on the zone's boundary is too soft, beside the calculation's noise, to be sure of its frequency or that it's real, so the displacements are unsettled and may be far off, and the sums at 50 to 200 K are less sure than the rest.", "The forces are those of its calculated antiferromagnetic order at 0 K."]}, "run_times": {"this_property": ["r²SCAN+U single point, 65 runs (spin-polarised): from 33 s (28 atoms, 64 k-points) to 1.8 min (56 atoms, 32 k-points) on 16 vCPUs, summing to 73 min.", "PBEsol+U single point (28 atoms, 24 k-points, spin-polarised): 20 s on 4 vCPUs (AMD EPYC).", "PBEsol+U single point (28 atoms, 135 k-points, spin-polarised): 21 s on 16 vCPUs (AMD EPYC).", "PBEsol+U relaxation (28 atoms, 24 k-points, spin-polarised, 5 steps): 15 s on 16 vCPUs (AMD EPYC).", "PBEsol+U single point with band energies, 2 runs (28 atoms, 135 k-points, spin-polarised): 28 s (bands at 46 k-points) and 31 s (bands at 30 k-points) on 16 vCPUs (AMD EPYC).", "PBEsol+U DFPT permittivity and Born charges with their ground state (28 atoms, 45 k-points, further k-points of its own for the field's response, spin-polarised): 74 s on 16 vCPUs (AMD EPYC).", "phonopy, phonon spectrum and thermal properties from given force constants (14 atoms): 6 s on 4 vCPUs (AMD EPYC).", "phonopy, phonon density of states from given force constants (14 atoms): 4 s on 4 vCPUs (AMD EPYC).", "phonopy, phonon dispersion from given force constants (14 atoms): 3 s on 4 vCPUs (AMD EPYC).", "Together these used 20 vCPU-hours."]}}